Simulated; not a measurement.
{"formula": "La6RuPd2", "space_group": "P2_1/c", "property": "orbital make-up of the electronic states", "method": {"name": "r²SCAN, with Löwdin's projections of the states", "program": "our DFT code", "known_error": "In our tests on 61 crystals, our DFT code and VASP agreed within 0.05 eV on a centre and 1 point on a share nine times in ten, but another choice of orbitals often changes a share by 10 to 60% of itself, and typically moves a centre by 0.1 eV, or by 0.3 for an early metal's d and 0.7 for a metal's p."}, "notes": ["Our DFT code projects the states on free atoms' orbitals, made orthogonal by Löwdin's method, and our own script averages over energy, so counts and shares are approximate.", "A shell's centre is the mean energy of the middle 80% of its filled states, over all its element's atoms, and its marks are the means around their 10% and 90% points. Its count includes its share of the bonds, so a formally empty shell has one too.", "Energies are from the Fermi level, and states are counted down to −12 eV, or −17 for La 5d. A shell may have gaps between its marks, so its centre is a mean and needn't be a level. Weight in a distant band can pull a mark far out, and the centre too.", "Densities of states are of both spins, and are converged to about 5%, except beside narrow peaks and in dips. Those at the Fermi level are averaged over about 0.1 eV, so beside a steep edge they take in its tail.", "The rest of the states lies in shells that aren't named, such as most elements' outer s, or in no orbital, as between the atoms. Most metals' empty p shells aren't projected on, so their neighbours' counts and shares take in part of that weight.", "The d shell of La is wide enough to take in part of the neighbours' states, so its weight in the filled states and at the Fermi level can be too high.", "The f shell of La is empty in the free atom, so its count is mixed in from other states, and its weight in the filled states and at the Fermi level depends much on the projection."], "values": {"filled_shells": {"La 5d": {"electrons_per_atom": 2.1, "centre_eV": -1.56, "lower_mark_eV": -3.5, "upper_mark_eV": -0.2}, "La 4f": {"electrons_per_atom": 0.1, "centre_eV": -1.82, "lower_mark_eV": -3.5, "upper_mark_eV": -0.1}, "Ru 4d": {"electrons_per_atom": 7.4, "centre_eV": -2.34, "lower_mark_eV": -2.8, "upper_mark_eV": -1.8}, "Pd 4d": {"electrons_per_atom": 9.2, "centre_eV": -3.46, "lower_mark_eV": -3.7, "upper_mark_eV": -3.0}}, "states_at_the_fermi_level_per_eV_per_atom": 1.01, "mean_states_per_eV_per_atom_in_ranges_from_the_fermi_level": {"−1.5 to 0 eV": 0.74, "−0.3 to 0 eV": 1.06, "0 to 0.3 eV": 1.03, "0 to 1.5 eV": 1.41}, "shares_at_the_fermi_level_percent": {"La 5d": 73, "La 4f": 7, "Ru 4d": 3, "Pd 4d": 2, "the rest": 15}, "states_at_the_fermi_level_per_eV_per_atom_of_its_element": {"La 5d": 1.1, "La 4f": 0.1, "Ru 4d": 0.28, "Pd 4d": 0.1}}, "structure": {"cell": {"a": 6.944, "b": 7.6, "c": 12.341, "beta": 120.21}, "sites": [["La", "4e", 0.0918, 0.0485, 0.2472], ["La", "4e", 0.2462, 0.6836, 0.0747], ["La", "4e", 0.3886, 0.1826, 0.0667], ["Ru", "2a", 0, 0, 0], ["Pd", "4e", 0.3278, 0.1108, 0.7737]], "relaxed_in": "r²SCAN", "starting_structure": "a calculated one from the Alexandria database"}, "ground_state": {"method": "r²SCAN", "program": "our DFT code", "energy_above_hull_meV_per_atom": 36, "magnetic_order": "none", "kind_of_order_is_decided_in_this_method": false}, "notes_on_the_results": {"notes": ["Within 1.5 eV of the Fermi level the density of states, per eV and atom and averaged over about 0.1 eV, is highest (1.80) at the upper end of that range. Within 1.5 eV of the Fermi level it is lowest (0.20) at the lower end of that range."]}, "run_times": {"this_property": ["Our DFT code, r²SCAN single point with density of states (18 atoms, 100 k-points, 630-point k-mesh for the density of states): 3.8 min on 16 vCPUs (Intel Xeon)."]}}